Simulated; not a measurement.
{"formula": "V2AlC", "space_group": "P6_3/mmc", "property": "thermal expansion", "method": {"name": "the quasi-harmonic approximation to first order (Grüneisen's relation), by finite displacements in r²SCAN", "program": "The DFT code for the forces and stresses, with our own scripts for the phonons and their sums", "known_error": "In our test of r²SCAN on 24 metals, mostly elements, the mean coefficient near 300 K was typically 10% from the measured one, and nine in ten were within 27%, while along an axis r²SCAN and PBEsol differed by up to 7 × 10⁻⁶/K in seven metals, and by 17 in a layered one."}, "notes": ["The phonons are frozen waves at 2 special wavevectors, in supercells of up to 32 atoms, with the crystal pulled and pushed by up to 0.8%.", "The modes and the stiffness are kept as at 0 K, so above 300 K a real crystal's coefficient usually rises further than these do.", "The full quasi-harmonic approximation, which lets the crystal soften as it swells and here, as a simplification, takes each frequency as a straight line in the strain, is no surer than the first order.", "In our test, a finer set of wavevectors typically moved the Grüneisen parameter of a group of modes by under 0.1, but by up to 0.4, and its mean frequency by up to 6%.", "The listed modes are at the volume of 0 K, and their Grüneisen parameters are for pressure from all sides. A single mode's is less sure than a group's, above all at a low frequency.", "In a metal the axes are much less sure than their mean.", "Left out are defects, melting and other changes of phase, and any anharmonicity beyond the modes' shift with strain.", "A mean coefficient is over the directions, and at one temperature unless a range is named. The bulk moduli are Reuss's bound. Those at 0 and 300 K are the static lattice's at those temperatures' volumes, so they have only the softening that comes from swelling. The modes are grouped by frequency, and their Grüneisen parameters are weighted by heat capacity. Those, the thermal pressures and any compliances are at the volume of 0 K with zero-point motion, and the mean coefficient is the thermal pressure over three times the modulus there.", "Wavevectors q are in the reciprocal axes of the conventional cell."], "structure": {"cell": {"a": 2.885, "c": 13.116}, "sites": [["V", "4f", "1/3", "2/3", 0.5856], ["Al", "2c", "1/3", "2/3", 0.25], ["C", "2a", 0, 0, 0]], "relaxed_in": "r²SCAN", "starting_structure": "a calculated one from the Materials Project"}, "values": {"mean_linear_expansion_at_300_K_1e-6_per_K": 7.0, "expansion_by_axis_at_300_K_1e-6_per_K": {"a": 7.2, "b": 7.2, "c": 6.5}, "thermal_pressure_by_axis_at_300_K_MPa_per_K": {"a": 3.8, "b": 3.8, "c": 3.7}, "compliances_at_0_K_per_TPa": {"S11 + S12": 2.69, "S13": -0.82, "S33": 3.45}, "mean_linear_expansion_by_temperature_1e-6_per_K": {"100 K": 2.3, "200 K": 5.5, "300 K": 7.0, "400 K": 7.8, "500 K": 8.2, "700 K": 8.7, "1000 K": 9.1, "1300 K": 9.3}, "mean_linear_expansion_from_300_to_1000_K_1e-6_per_K": 8.4, "fully_quasi_harmonic_expansion_at_300_K_1e-6_per_K": 7.2, "electrons_part_of_expansion_1e-6_per_K": 0.2, "mean_gruneisen_parameter_at_300_K": 1.4, "mean_frequency_by_third_of_the_modes_cm-1": {"lowest": 218, "middle": 303, "highest": 599}, "gruneisen_parameter_by_third_of_the_modes": {"lowest": 1.3, "middle": 1.6, "highest": 1.3}, "part_of_mean_expansion_by_third_of_the_modes_1e-6_per_K": {"lowest": 2.6, "middle": 2.8, "highest": 1.4}, "thermal_pressure_at_300_K_MPa_per_K": 3.8, "zero_point_swelling_percent_of_volume": 0.67, "volume_at_300_K_Å3_per_atom": 11.94, "density_at_300_K_g_per_cm3": 4.9, "static_bulk_modulus_GPa": 185, "bulk_modulus_at_0_K_GPa": 181, "bulk_modulus_at_300_K_GPa": 178, "heat_capacity_at_constant_pressure_at_300_K_J_per_K_mol_atoms": 19.5, "specific_heat_at_300_K_J_per_g_K": 0.554, "electrons_part_of_heat_capacity_J_per_K_mol_atoms": 0.4, "calculated_wavevectors": [{"at": "q = (1/4, 0, 1/2)", "percent_of_zone": 50.0, "modes_as_cm-1_and_gruneisen_parameter": [[160, 1.0], [160, 1.0], [163, 1.2], [163, 1.2], [210, 1.66], [210, 1.66], [227, 1.12], [227, 1.12], [260, 1.64], [260, 1.64], [263, 1.37], [263, 1.37], [286, 1.45], [286, 1.45], [338, 1.86], [338, 1.86], [366, 1.67], [366, 1.67], [653, 1.09], [653, 1.09], [679, 1.01], [679, 1.01], [684, 1.02], [684, 1.02]]}, {"at": "q = (1/4, 1/4, 1/2)", "percent_of_zone": 50.0, "modes_as_cm-1_and_gruneisen_parameter": [[211, 1.03], [211, 1.03], [254, 1.37], [254, 1.37], [258, 1.63], [258, 1.63], [272, 1.45], [272, 1.45], [289, 1.39], [289, 1.39], [301, 1.37], [301, 1.37], [332, 1.76], [332, 1.76], [346, 1.87], [346, 1.87], [366, 1.54], [366, 1.54], [648, 1.12], [648, 1.12], [683, 1.08], [683, 1.08], [712, 1.12], [712, 1.12]]}]}, "measured": ["The measured bulk modulus is 201 GPa, by compression in a diamond-anvil cell (Manoun et al., Physical Review B, 2006).", "Measured: bulk modulus 152 GPa (sound velocities).", "Measured: bulk modulus 201 GPa (MAX phase).", "Measured: density 4.81 g/cm³ (polycrystal).", "Measured: density 4.82 g/cm³ (211 MAX phase, theoretical density from lattice parameters).", "Measured: linear thermal expansion coefficient 9.4 10⁻⁶/K (211 MAX phase, polycrystal, dilatometry).", "Measured: linear thermal expansion coefficient 9.1 10⁻⁶/K (powder, in the basal plane, 298 to 1073 K, high-temperature X-ray diffraction).", "Measured: linear thermal expansion coefficient 9.5 10⁻⁶/K (211 MAX phase, along c, high-temperature diffraction)."], "ground_state": {"method": "r²SCAN", "program": "dft", "energy_above_hull_meV_per_atom": 0, "magnetic_order": "none"}, "notes_on_the_results": {"notes": ["The wavevectors were chosen by the learned potentials PET-OMAD and PET-MAD, which give 8.2 and 8.1 × 10⁻⁶/K for the mean coefficient, on structures that the potentials relaxed and DFT didn't. In our tests such a set typically missed a denser one's mean coefficient by 1%, and one time in ten by 4%, and an axis by three times as much.", "No mode at these wavevectors has a negative Grüneisen parameter.", "In DFT the crystal has no imaginary mode at the wavevectors that were calculated for these numbers, near the volume that zero-point motion gives it. The electrons are smeared by 0.25 eV, which can hide an instability that comes from states near the Fermi level. The crystal is stable throughout the zone in the learned potentials PET-OMAD, PET-MAD and PET-OMat, on structures that the potentials relaxed and DFT didn't.", "A separate calculation of its harmonic spectrum, by frozen waves, found no imaginary mode at its own wavevectors."]}, "run_times": {"this_property": ["The learned potential PET-OMAD, relaxation, and quasi-harmonic phonons in supercells (8-atom unit cell): 2.0 min on 4 vCPUs (AMD EPYC).", "The learned potential PET-MAD, relaxation, and quasi-harmonic phonons in supercells (8-atom unit cell): 2.0 min on 4 vCPUs (AMD EPYC).", "The learned potential PET-OMat, relaxation, and quasi-harmonic phonons in supercells (8-atom unit cell): 1.9 min on 4 vCPUs (AMD EPYC).", "r²SCAN single point, 12 runs (8 atoms, 1,156 k-points): 13 to 22 s each on 4 vCPUs, summing to 3.4 min.", "r²SCAN single point, 28 runs (32 atoms, 72 k-points): 20 to 38 s each on 16 vCPUs (AMD EPYC), summing to 14 min.", "Together these used 4.3 vCPU-hours."]}}